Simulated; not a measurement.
{"formula": "CaZn2As2", "space_group": "P-3m1", "property": "point defect", "of": {"defect": "Co on Zn's site"}, "method": {"name": "r²SCAN supercell at one k-point, searched from several starting structures in PBEsol, corrected for its size, and set against HSE06's band edges", "program": "VASP 6.6.1, with our DFT code for the band edges and the permittivity, and pydefect 0.10.1 for the correction", "known_error": "Twenty-nine levels of Ti to Cu, nearly all in tetrahedral semiconductors, were 0.2 eV from measured ones on average, but both in gaps of over 3.5 eV were 0.8 too high; formation energies were 0.5 eV off for Schottky and Frenkel pairs, nearly all in halides, and a like calculation of neutral oxygen vacancies was 0.8 eV off."}, "notes": ["Charges from +3 to −3 were calculated, in a supercell of 50 atoms whose images lie 10.0 Å apart. There, at one mean-value k-point, away from Γ, VASP relaxed 37 defect structures with PBEsol, and then, with r²SCAN, the best at each charge that the defect held. A relaxation stops, often at its first step in the second functional, once it is predicted to gain under 4 meV more in the first or 8 meV in the second, and that gain is counted. One that runs out of steps may have up to 50 meV left. The size correction (after Kumagai and Oba) uses a static permittivity of 18 to 21 by axis.", "Where Co has a partly filled d or f shell, its levels are less sure, since r²SCAN misplaces such a shell.", "Only the nearest neighbours are listed, so longer bonds may be left out."], "caution": "Some of these results are doubtful; see the notes after them.", "structure": {"cell": {"a": 4.146, "c": 6.99}, "sites": [["Ca", "1a", 0, 0, 0], ["Zn", "2d", "1/3", "2/3", 0.3691], ["As", "2d", "1/3", "2/3", 0.7404]], "relaxed_in": "r²SCAN", "starting_structure": "a measured one from the Crystallography Open Database"}, "values": {"host_band_gap_eV": 1.28, "stable_charges": [0, -1], "transition_levels": [{"charges": "0/-1", "above_valence_band_eV": 0.51, "below_conduction_band_eV": 0.77}], "formation_energy_with_fermi_level_at_valence_band_top_eV": {"0": 0.37, "-1": 0.88, "-2": 2.5, "-3": 4.41}, "formation_energy_with_fermi_level_in_mid_gap_eV": 0.24, "growth_for_these_energies": {"favours_the_defect": "most", "chemical_potentials_from_elements_at_0_K_eV": {"Co": 0.0, "Zn": -0.47}, "in_equilibrium_with": ["elemental Co", "solid CoAs₂ from the Materials Project", "solid Ca₂ZnAs₂ (structure by analogy)"]}, "unpaired_electrons": {"0": 3, "-1": 2}, "capture_of_a_carrier": {"charge_before": 0, "captures": "electron", "zero_phonon_line_eV": 0.77, "relaxation_energy_eV": 0.17, "mean_phonon_energy_meV": 23, "huang_rhys_factor": 7.2, "classical_barrier_to_nonradiative_capture_eV": 0.54, "emission_peak_if_radiative_eV": 0.6, "emission_width_at_300_K_eV": 0.23}}, "ground_state": {"method": "r²SCAN", "program": "our DFT code", "energy_above_hull_meV_per_atom": 0, "magnetic_order": "none"}, "notes_on_the_results": {"notes": ["Aligned by the mean electrostatic potential, HSE06's valence-band top lies 0.18 eV below r²SCAN's, and its conduction-band bottom 0.24 eV above r²SCAN's, whose gap is 0.87 eV with the supercell's settings. Unless it is said below, a deep level stays put while those edges move, so its depth changes by that edge's shift.", "At a charge of 0, with three unpaired electrons and 85% of the atoms' spin on one Co, it has 4 As at 2.48 to 2.51 Å and 3 Zn at 2.92 to 2.99 Å, where Zn had 4 As at 2.51 to 2.60 Å and 3 Zn at 3.01 Å. At a charge of −1, with two unpaired electrons and 96% of the atoms' spin on one Co, it has 4 As at 2.49 to 2.55 Å and 3 Zn at 2.80 to 2.90 Å, where Zn had 4 As at 2.51 to 2.60 Å and 3 Zn at 3.01 Å.", "At a charge of 0 the defect can capture an electron from the conduction-band bottom, which frees 0.77 eV. The atoms then move, by 1.7 amu^½ Å in mass-weighted distance, and give 0.17 eV to phonons, so the emission peaks at 0.60 eV. Of that relaxation, 0.08 eV is the correction for the cell's size, mostly for the ions' polarisation beyond it. The motion and its forces are only those within the cell. By the forces that set off that motion, the phonons' mean energy is 23 meV, and so the Huang–Rhys factor is 7.2. That makes the band 0.15 eV wide at half its height in the cold, and 0.23 eV at 300 K. The two states' parabolas cross 0.54 eV up, which is the classical barrier to capture without light. Any error in HSE06's gap passes into these energies. Stiff modes rule the phonons' mean energy, so the Huang–Rhys factor is a lower bound. This isn't the light of a transition within Co's own d or f shells, which wasn't calculated. In our tests in GaN, this method's emission peaks were 0.15 to 0.9 eV too low.", "These numbers aren't settled, and are only for information. With the Fermi level at the valence-band top, the formation energy came out at 2.51 eV at a charge of +3.", "With the Fermi level at the valence-band top, the formation energy is 1.63 eV at a charge of +2. By these runs that charge is never stable, and in a larger cell the defect may not keep it.", "With the Fermi level less than 0.40 eV below the conduction-band bottom its energy is below zero, so it would form until it had pushed the Fermi level back.", "The remaining notes are on the crystal's structure and ground state.", "At its size, the gap in r²SCAN is typically 20 to 40% too narrow, by our tests, and can be under half the real one."]}, "run_times": {"this_property": ["Our DFT code, r²SCAN single point (5 atoms, 144 k-points): 6 s on 4 vCPUs (AMD EPYC).", "Our DFT code, HSE06 single point with band energies (5 atoms, 196 k-points, bands at 1 k-point): 22 s on 16 vCPUs (AMD EPYC).", "Our DFT code, r²SCAN single point with band energies (5 atoms, 240 k-points, bands at 4 k-points): 5 s on 4 vCPUs (AMD EPYC).", "Our DFT code, r²SCAN DFPT Γ-point phonons, permittivity and Born charges with their ground state (5 atoms, 243 k-points, 1,125-point k-mesh for the density and further k-points of its own for the field's response): 39 s on 16 vCPUs (AMD EPYC).", "pydefect, finite-size charge corrections, 44 runs: 2 to 3 s each on 4 vCPUs (AMD EPYC), summing to 97 s.", "Its runs, timed or not, include those on the perfect crystal, and any on an element, but not those behind its hull of competing phases."]}}